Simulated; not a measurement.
{"subject": "A step of wet etching: the Si–N bond of Si(OH)₃–NHSi(CH₃)₃, attacked in water by water, helped by H₃PO₄, with 3 further water molecules", "context": "The cluster is a free molecule that stands for one site of SiCN, with no lattice to hold it. The etchant is met in hot phosphoric acid. Clusters and etchants are crossed systematically, so this needn't be a workable etch, and one step's rate isn't a film's etch rate.", "cluster_smiles": "C[Si](C)(C)[NH:2][Si:1](O)(O)O", "etchant_smiles": "[OH2:3].OP(O)(O)=O", "numbered_atoms": "1 is the centre, 2 leaves it, and 3 or an atom like it attacks. Protons on N, O, S and halogens are free to move, so the names are of the starting forms.", "total_charge": 0, "method": {"search": "A learned potential (OrbMol-v2), with a correction for the solvent that we fitted to DFT, searched at random for the complexes, intermediates and saddles, with protons passing directly or by way of the other molecules. It kept only paths on which the named etchant breaks the named bond, though a water may bind the centre too, and which leave the cluster's other bonds whole. So an attack by another of the molecules, on another bond or on a capping group may be faster. Most of that search ran on a quicker network that we taught to copy the potential, which then refined the lowest. All structures are closed shells, so no path by way of radicals, or of the solid's own electrons and holes, was searched.", "structures_and_vibrations": "B3LYP-D4 in PySCF, in a C-PCM continuum of water with SMD's radii (but at least 2 Å for metals), then converged the lowest candidates, followed each saddle downhill to both its ends by relaxations in short steps, and gave the vibrations, by differences of its forces. Its basis is def2-SVP on H to F, and def2-TZVP on heavier atoms without the main groups' f functions, with diffuse functions on N, chalcogens and halogens. Every structure, vibration and energy here is from DFT or beyond. ", "energies": "Final energies are single points by PySCF, in the def2-TZVPD basis with density fitting, in SMD's continuum of water at 25 °C, with SMD18's radii for Br and I and at least 2 Å for each metal. Elements past Kr have def2's scalar-relativistic core potentials, and there is no other relativity, no spin–orbit coupling and no counterpoise correction. The second continuum is C-PCM, with 1.2 times the van der Waals radii (1.32 Å for H, and at least 2.4 Å for metals) and no surface tensions. The values in a vacuum are on the same structures. There most ions with two or more negative charges don't bind their last electrons, which only the basis holds in. CCSD(T) is a composite estimate of its basis limit in a vacuum, with ωB97M-V's solvation energy added: Hartree–Fock in quadruple zeta, MP2's correlation extrapolated from triple and quadruple zeta (both by PySCF), and Psi4's DLPNO-CCSD(T) less its local MP2 in triple zeta, with its normal cut-offs, but for a tight one on pairs and looser ones on triples. The bases are jun-cc-pV(n+d)Z for H, B to F and Al to Cl, cc-pwCVnZ for the d block, and aug-cc-pwCVnZ less its highest diffuse shell for the heavier p block, with core potentials from Cu on. The d block's outer cores and the heavier p block's d shells are correlated, and other cores are frozen. On 14 small reactions of ours, the local approximation was 0.014 eV (0.6% of their mean size) from canonical CCSD(T) on average, and at most 0.04 eV (3%), and bound every complex a little too weakly.", "charges_and_bond_orders": "Charges, Wiberg's bond orders (both in intrinsic atomic orbitals) and frontier levels are ωB97M-V's in SMD. Atoms are numbered by their lines in that point's own structure, and angles are in degrees.", "free_energies": "A free energy adds to each method's energy the zero-point and thermal terms of a rigid rotor and harmonic oscillator, with Grimme's free-rotor entropy for soft modes, at 1 mol/L. Each state is the lowest arrangement that was found for it, with no symmetry number or entropy of conformers, so values are for one bond. Changes of conformer and of hydrogen bonds, the moves of protons away from an intermediate's centre or within the reactants' and products' complexes, and a metal's uptake of water are all taken to be fast.", "barriers_and_rates": "The barrier is the largest rise in free energy along the path, from the separate reactants, their complex, or any intermediate that is reached before that rise's top. B3LYP-D4, with estimated thermal terms, judges which minima off the path are so reached. But where such a minimum seemed deep enough to raise the barrier, and its way in lay within about 30 kJ/mol of that top, ωB97M-V at 25 °C settles it for all methods. Every method's barrier is along the path that is lowest by ωB97M-V, which needn't be its own lowest. Rates are Eyring's, with no tunnelling or recrossing. The continuum is that of pure water at 25 °C at every temperature, which is a rough stand-in for a hot or concentrated bath, and its own entropy is counted in the energy. Bringing molecules together costs a gas's entropy here, so a barrier from the separate reactants probably grows too fast with temperature, by roughly 15 kJ/mol in 100 K, and these rates give no reliable activation energy."}, "known_errors": "These calculations missed their check against measurements, in every method. On 31 measured rates of molecules in water, ωB97M-V's barriers are 13 kJ/mol (17%) off on average, which is over a hundredfold in rate. It orders 49 of 53 clearly different pairs of molecules' rates rightly, but its differences are about as far off as the measured ones are large. Against 19 etch rates of Si, Ge and their compounds, each taken as one site's barrier, it's 27 kJ/mol (30%) off, and orders only 16 of 21 clear pairs rightly, so it doesn't predict selectivities. Its 22 activation energies are 30 kJ/mol (51%) too low on average. No molecule tested an oxidation, fluoride's attack on Si, or any bond of Si or Ge but Si–O, and nothing tested HfO₂, ZrO₂, a low-k film or any III–V compound but AlN. For Si–N bonds, ωB97M-V's barriers are 38 kJ/mol (40%) too low on average against six etch rates of silicon nitride, and they wrongly make it faster than silica in dilute HF. Water's own path also runs in such a bath, so a barrier above water's doesn't mean that this etchant slows the step. In our own tests, three new searches in place of the one, with an earlier and less thorough way of following them up, moved 102 barriers by 4 kJ/mol (6%) on average, 13 of them by over 10, and by at most 26. Converging and vibrating the structures again in a triple-zeta basis on every atom moved 21 smaller cases' barriers by 1.2 kJ/mol (1.4%) on average, and by at most 4. The forces leave out the grid's response. Adding it, on a finer grid, moved 34 structures' free energies by 0.3 kJ/mol on average (0.4% of a typical barrier), and by at most 3.", "separate_reactants": {"about": "The zero of every level is the cluster alone at 1 mol/L, and the etchant together with its waters at 1 mol/L, each in the continuum.", "cluster": {"centre": "Si6", "centre's_charge": 1.9, "centre's_neighbours": [{"atoms": "Si6–N5", "group": "NH(Si), which leaves", "length_ang": 1.694, "bond_order": 0.82, "charge": -1.2, "hydrogen_bonds_accepted": 0}, {"atoms": "Si6–O7", "group": "OH", "length_ang": 1.649, "bond_order": 0.74, "charge": -0.92, "hydrogen_bonds_accepted": 0, "angle_from_the_leaving_atom": 105}, {"atoms": "Si6–O8", "group": "OH", "length_ang": 1.648, "bond_order": 0.73, "charge": -0.92, "hydrogen_bonds_accepted": 0, "angle_from_the_leaving_atom": 115}, {"atoms": "Si6–O9", "group": "OH", "length_ang": 1.648, "bond_order": 0.73, "charge": -0.92, "hydrogen_bonds_accepted": 0, "angle_from_the_leaving_atom": 115}], "highest_filled_eV": -9.479, "lowest_empty_eV": 0.678}, "etchant_with_its_waters": {"molecules": "H₃PO₄ + 4 H₂O", "highest_filled_eV": -11.133}}, "mechanism": "associative: the centre takes a new group, and the bond breaks afterwards", "lowest_path_found": [{"point": "the reactants' complex", "molecules": "Si₂C₃H₁₄NO₃⁺ + H₂PO₄⁻ + 4 H₂O", "free_energy_at_25_C_kJ_per_mol": {"ωB97M-V": -1.8, "PBE0-D3(BJ)": -14.3, "r²SCAN-D4": -13.4, "LC-ωPBE-D3(BJ)": -9.1, "ωB97M-V in C-PCM": 4.5}, "energy_without_thermal_terms_by_ωB97M-V_kJ_per_mol": -75.7, "centre": "Si6", "centre's_charge": 1.93, "centre's_neighbours": [{"atoms": "Si6–N5", "group": "NH₂(Si), which leaves", "length_ang": 1.818, "bond_order": 0.56, "charge": -0.97, "hydrogen_bonds_accepted": 0}, {"atoms": "Si6–O7", "group": "OH", "length_ang": 1.614, "bond_order": 0.8, "charge": -0.93, "hydrogen_bonds_accepted": 0, "angle_from_the_leaving_atom": 106}, {"atoms": "Si6–O8", "group": "OH", "length_ang": 1.624, "bond_order": 0.78, "charge": -0.9, "hydrogen_bonds_accepted": 0, "angle_from_the_leaving_atom": 109}, {"atoms": "Si6–O9", "group": "OH", "length_ang": 1.61, "bond_order": 0.83, "charge": -0.93, "hydrogen_bonds_accepted": 0, "angle_from_the_leaving_atom": 106}]}, {"point": "saddle 1", "what": "Between the two ends of its descents, Si6–O16 forms.", "unstable_mode_per_cm": "163i", "that_mode_mostly_changes": ["Si6–O16"], "free_energy_at_25_C_kJ_per_mol": {"ωB97M-V": 26.5, "PBE0-D3(BJ)": 27.8, "r²SCAN-D4": 22.2, "LC-ωPBE-D3(BJ)": 27.8, "ωB97M-V in C-PCM": 28.9}, "energy_without_thermal_terms_by_ωB97M-V_kJ_per_mol": -52.3, "centre": "Si6", "centre's_charge": 1.86, "centre's_neighbours": [{"atoms": "Si6–N5", "group": "NH₂(Si), which leaves", "length_ang": 1.869, "bond_order": 0.52, "charge": -0.92, "hydrogen_bonds_accepted": 0}, {"atoms": "Si6–O7", "group": "OH", "length_ang": 1.634, "bond_order": 0.76, "charge": -0.91, "hydrogen_bonds_accepted": 1, "angle_from_the_leaving_atom": 97}, {"atoms": "Si6–O8", "group": "OH", "length_ang": 1.642, "bond_order": 0.75, "charge": -0.91, "hydrogen_bonds_accepted": 0, "angle_from_the_leaving_atom": 93}, {"atoms": "Si6–O9", "group": "OH", "length_ang": 1.626, "bond_order": 0.78, "charge": -0.92, "hydrogen_bonds_accepted": 0, "angle_from_the_leaving_atom": 96}, {"atoms": "Si6–O16", "group": "OH₂", "length_ang": 2.298, "bond_order": 0.23, "charge": -0.75, "hydrogen_bonds_accepted": 0, "angle_from_the_leaving_atom": 173}]}, {"point": "intermediate 1", "what": "an adduct", "molecules": "Si₂C₃H₁₆NO₄⁺ + H₂PO₄⁻ + 3 H₂O", "free_energy_at_25_C_kJ_per_mol": {"ωB97M-V": 23.1, "PBE0-D3(BJ)": 21.2, "r²SCAN-D4": 15.9, "LC-ωPBE-D3(BJ)": 20.8, "ωB97M-V in C-PCM": 31.6}, "energy_without_thermal_terms_by_ωB97M-V_kJ_per_mol": -63.2, "centre": "Si6", "centre's_charge": 1.85, "centre's_neighbours": [{"atoms": "Si6–N5", "group": "NH₂(Si), which leaves", "length_ang": 1.924, "bond_order": 0.48, "charge": -0.92, "hydrogen_bonds_accepted": 0}, {"atoms": "Si6–O7", "group": "OH₂", "length_ang": 1.924, "bond_order": 0.4, "charge": -0.71, "hydrogen_bonds_accepted": 0, "angle_from_the_leaving_atom": 177}, {"atoms": "Si6–O8", "group": "OH", "length_ang": 1.653, "bond_order": 0.74, "charge": -0.9, "hydrogen_bonds_accepted": 0, "angle_from_the_leaving_atom": 89}, {"atoms": "Si6–O9", "group": "OH", "length_ang": 1.667, "bond_order": 0.71, "charge": -0.88, "hydrogen_bonds_accepted": 1, "angle_from_the_leaving_atom": 94}, {"atoms": "Si6–O17", "group": "OH", "length_ang": 1.645, "bond_order": 0.72, "charge": -0.9, "hydrogen_bonds_accepted": 1, "angle_from_the_leaving_atom": 91}]}, {"point": "saddle 2", "what": "Between the two ends of its descents, H34 moves from O7 to O11.", "unstable_mode_per_cm": "629i", "that_mode_mostly_changes": ["O7–H34", "O11–H34"], "free_energy_at_25_C_kJ_per_mol": {"ωB97M-V": 16.3, "PBE0-D3(BJ)": 12.7, "r²SCAN-D4": 5.2, "LC-ωPBE-D3(BJ)": 11.7, "ωB97M-V in C-PCM": 24.4}, "energy_without_thermal_terms_by_ωB97M-V_kJ_per_mol": -58.3, "note": "By ωB97M-V, with the thermal terms, it lies under a neighbouring minimum, and so is no barrier from that side.", "centre": "Si6", "centre's_charge": 1.85, "centre's_neighbours": [{"atoms": "Si6–N5", "group": "NH₂(Si), which leaves", "length_ang": 1.958, "bond_order": 0.45, "charge": -0.91, "hydrogen_bonds_accepted": 0}, {"atoms": "Si6–O7", "group": "OH", "length_ang": 1.82, "bond_order": 0.49, "charge": -0.78, "hydrogen_bonds_accepted": 1, "angle_from_the_leaving_atom": 178}, {"atoms": "Si6–O8", "group": "OH", "length_ang": 1.679, "bond_order": 0.68, "charge": -0.87, "hydrogen_bonds_accepted": 1, "angle_from_the_leaving_atom": 92}, {"atoms": "Si6–O9", "group": "OH", "length_ang": 1.662, "bond_order": 0.73, "charge": -0.91, "hydrogen_bonds_accepted": 0, "angle_from_the_leaving_atom": 87}, {"atoms": "Si6–O17", "group": "OH", "length_ang": 1.655, "bond_order": 0.71, "charge": -0.9, "hydrogen_bonds_accepted": 1, "angle_from_the_leaving_atom": 88}], "other_changing_bonds": [{"atoms": "O7–H34", "length_ang": 1.229, "bond_order": 0.39}, {"atoms": "O11–H34", "length_ang": 1.183, "bond_order": 0.44}]}, {"point": "intermediate 2", "what": "an adduct", "molecules": "Si₂C₃H₁₅NO₄ + H₃PO₄ + 3 H₂O", "free_energy_at_25_C_kJ_per_mol": {"ωB97M-V": 17.4, "PBE0-D3(BJ)": 14.8, "r²SCAN-D4": 8.6, "LC-ωPBE-D3(BJ)": 14.8, "ωB97M-V in C-PCM": 18.5}, "energy_without_thermal_terms_by_ωB97M-V_kJ_per_mol": -63.1, "centre": "Si6", "centre's_charge": 1.84, "centre's_neighbours": [{"atoms": "Si6–N5", "group": "NH₂(Si), which leaves", "length_ang": 1.981, "bond_order": 0.44, "charge": -0.91, "hydrogen_bonds_accepted": 0}, {"atoms": "Si6–O7", "group": "OH", "length_ang": 1.775, "bond_order": 0.55, "charge": -0.85, "hydrogen_bonds_accepted": 1, "angle_from_the_leaving_atom": 178}, {"atoms": "Si6–O8", "group": "OH", "length_ang": 1.67, "bond_order": 0.72, "charge": -0.91, "hydrogen_bonds_accepted": 0, "angle_from_the_leaving_atom": 85}, {"atoms": "Si6–O9", "group": "OH", "length_ang": 1.688, "bond_order": 0.67, "charge": -0.87, "hydrogen_bonds_accepted": 1, "angle_from_the_leaving_atom": 90}, {"atoms": "Si6–O17", "group": "OH", "length_ang": 1.664, "bond_order": 0.69, "charge": -0.89, "hydrogen_bonds_accepted": 1, "angle_from_the_leaving_atom": 87}]}, {"point": "saddle 3", "what": "Between the two ends of its descents, Si6–N5 breaks.", "unstable_mode_per_cm": "49i", "that_mode_mostly_changes": ["N5–Si6"], "free_energy_at_25_C_kJ_per_mol": {"ωB97M-V": 29.2, "PBE0-D3(BJ)": 29.5, "r²SCAN-D4": 22.4, "LC-ωPBE-D3(BJ)": 32.8, "ωB97M-V in C-PCM": 30.2}, "energy_without_thermal_terms_by_ωB97M-V_kJ_per_mol": -43.3, "centre": "Si6", "centre's_charge": 1.91, "centre's_neighbours": [{"atoms": "Si6–N5", "group": "NH₂(Si), which leaves", "length_ang": 2.662, "bond_order": 0.15, "charge": -0.98, "hydrogen_bonds_accepted": 0}, {"atoms": "Si6–O7", "group": "OH", "length_ang": 1.68, "bond_order": 0.66, "charge": -0.87, "hydrogen_bonds_accepted": 1, "angle_from_the_leaving_atom": 178}, {"atoms": "Si6–O8", "group": "OH", "length_ang": 1.633, "bond_order": 0.78, "charge": -0.89, "hydrogen_bonds_accepted": 0, "angle_from_the_leaving_atom": 81}, {"atoms": "Si6–O9", "group": "OH", "length_ang": 1.645, "bond_order": 0.72, "charge": -0.87, "hydrogen_bonds_accepted": 1, "angle_from_the_leaving_atom": 80}, {"atoms": "Si6–O17", "group": "OH", "length_ang": 1.647, "bond_order": 0.71, "charge": -0.88, "hydrogen_bonds_accepted": 1, "angle_from_the_leaving_atom": 78}]}, {"point": "the products' complex", "molecules": "SiC₃H₁₂N⁺ + SiH₄O₄ + H₂PO₄⁻ + 3 H₂O", "free_energy_at_25_C_kJ_per_mol": {"ωB97M-V": -59.1, "PBE0-D3(BJ)": -67.3, "r²SCAN-D4": -69.6, "LC-ωPBE-D3(BJ)": -63.0, "ωB97M-V in C-PCM": -54.8}, "energy_without_thermal_terms_by_ωB97M-V_kJ_per_mol": -132.3, "centre": "Si6", "centre's_charge": 1.94, "centre's_neighbours": [{"atoms": "Si6–N5", "group": "NH₃(Si), which leaves", "length_ang": 3.723, "bond_order": 0, "charge": -0.77, "hydrogen_bonds_accepted": 0}, {"atoms": "Si6–O7", "group": "OH", "length_ang": 1.633, "bond_order": 0.77, "charge": -0.95, "hydrogen_bonds_accepted": 0}, {"atoms": "Si6–O8", "group": "OH", "length_ang": 1.637, "bond_order": 0.75, "charge": -0.92, "hydrogen_bonds_accepted": 0}, {"atoms": "Si6–O9", "group": "OH", "length_ang": 1.622, "bond_order": 0.79, "charge": -0.95, "hydrogen_bonds_accepted": 0}, {"atoms": "Si6–O17", "group": "OH", "length_ang": 1.653, "bond_order": 0.7, "charge": -0.91, "hydrogen_bonds_accepted": 1}]}], "barrier": {"at_25_C_kJ_per_mol": {"ωB97M-V": 31.0, "PBE0-D3(BJ)": 43.8, "r²SCAN-D4": 35.8, "LC-ωPBE-D3(BJ)": 41.9, "ωB97M-V in C-PCM": 31.6}, "range_over_the_methods_kJ_per_mol": 12.8, "that_range_as_percent_of_ωB97M-V's_barrier": 41, "by_ωB97M-V_it_runs": "from the reactants' complex to saddle 3", "its_parts_by_ωB97M-V_kJ_per_mol": {"energy_in_a_vacuum": 26.0, "the_continuum": 6.5, "zero_point_energy": -3.4, "thermal_enthalpy": -1.6, "minus_T_times_entropy": 3.5}, "the_same_rise_by_the_structures'_B3LYP-D4_kJ_per_mol": 48.4}, "rates": [{"celsius": 25, "barrier_by_ωB97M-V_kJ_per_mol": 31.0, "log10_of_the_rate_per_second_with_1_mol_per_L_of_etchant": {"ωB97M-V": 7.4, "PBE0-D3(BJ)": 5.1, "r²SCAN-D4": 6.5, "LC-ωPBE-D3(BJ)": 5.5, "ωB97M-V in C-PCM": 7.3}, "log10_of_the_dilute_rate_constant_from_the_separate_reactants_by_ωB97M-V_L_per_mol_s": 7.7}, {"celsius": 80, "barrier_by_ωB97M-V_kJ_per_mol": 41.4, "log10_of_the_rate_per_second_with_1_mol_per_L_of_etchant": {"ωB97M-V": 6.7, "PBE0-D3(BJ)": 6.3, "r²SCAN-D4": 7.5, "LC-ωPBE-D3(BJ)": 6.2, "ωB97M-V in C-PCM": 6.3}}, {"celsius": 160, "barrier_by_ωB97M-V_kJ_per_mol": 59.2, "log10_of_the_rate_per_second_with_1_mol_per_L_of_etchant": {"ωB97M-V": 5.8, "PBE0-D3(BJ)": 5.8, "r²SCAN-D4": 6.6, "LC-ωPBE-D3(BJ)": 5.4, "ωB97M-V in C-PCM": 5.4}}], "net_reaction": {"about": "That bond's reaction with the neutral reagent, between separate molecules in the continuum with no explicit water, each at 1 mol/L but for water, which is pure. Against eight measured equilibria, ωB97M-V's net reactions are 28 kJ/mol (109%) too favourable for the four in which HF replaces a borate's OH, and 6 (47%) off on average for the rest.", "smiles": "C[Si](C)(C)N[Si](O)(O)O + O >> C[Si](C)(C)N + O[Si](O)(O)O", "free_energy_at_25_C_kJ_per_mol": {"ωB97M-V": -35.2, "PBE0-D3(BJ)": -32.1, "r²SCAN-D4": -38.3, "LC-ωPBE-D3(BJ)": -29.8, "CCSD(T)": -35.7, "ωB97M-V in C-PCM": -41.3}, "energy_without_thermal_terms_by_ωB97M-V_kJ_per_mol": -17.3}, "other_saddles_or_held_points": {"about": "These are the structures' own B3LYP-D4 energies, with no thermal terms, above the reactants' complex. None is on the paths above.", "list": [{"between": ["the products' complex", "intermediate 1"], "is_a_saddle": true, "energy_kJ_per_mol": 66.7, "changing_bonds_ang": ["N–Si 2.35", "O–H 1.43", "O–H 1.06"]}]}, "starts_in_the_search": 10488, "series": ["Si(OH)₃ bound to N, in which what changes is the group that leaves", "Si(OH)₃–NHSi(CH₃)₃ with each etchant"], "structures_ang": {"the separate cluster": ["C 1.426 1.243 0.426", "Si 0.857 -0.470 -0.054", "C 1.363 -1.723 1.239", "C 1.576 -0.962 -1.709", "N -0.893 -0.446 -0.171", "Si -2.024 0.796 0.048", "O -3.482 0.090 -0.260", "O -2.001 1.513 1.532", "O -1.778 2.128 -0.890", "H 2.525 1.259 0.508", "H 1.133 1.993 -0.325", "H 1.011 1.551 1.399", "H 0.973 -2.724 0.988", "H 2.461 -1.797 1.310", "H 0.973 -1.445 2.232", "H 2.676 -1.025 -1.660", "H 1.308 -0.231 -2.490", "H 1.195 -1.949 -2.024", "H -1.311 -1.348 -0.408", "H -4.280 0.628 -0.155", "H -2.039 0.931 2.305", "H -1.669 1.986 -1.842"], "the reactants' complex": ["C 0.188 -2.924 0.216", "Si 1.597 -1.753 -0.081", "C 1.581 -1.030 -1.787", "C 3.244 -2.445 0.418", "N 1.227 -0.349 1.083", "Si 2.375 1.011 1.452", "O 2.848 1.609 0.029", "O 3.647 0.432 2.279", "O 1.599 2.001 2.456", "O -3.599 -1.166 0.499", "O -2.663 2.869 0.306", "P -1.685 1.872 1.060", "O -0.867 1.095 0.034", "O -2.594 0.851 1.872", "O -0.892 2.671 2.053", "O -2.244 -0.368 -1.733", "O 0.884 2.419 -1.549", "O -3.834 1.865 -1.833", "H 0.179 -3.281 1.258", "H 0.280 -3.800 -0.446", "H -0.776 -2.435 0.005", "H 1.707 -1.844 -2.520", "H 2.396 -0.306 -1.933", "H 0.623 -0.529 -1.995", "H 3.441 -3.360 -0.164", "H 3.260 -2.709 1.487", "H 4.065 -1.737 0.217", "H 0.921 -0.758 1.978", "H 2.159 1.965 -0.609", "H 4.379 0.003 1.811", "H 0.641 2.277 2.298", "H -4.555 -1.083 0.362", "H -3.194 -1.037 -0.392", "H -3.138 2.483 -0.497", "H 0.357 0.119 0.702", "H -3.000 0.097 1.338", "H -1.612 0.125 -1.146", "H -1.708 -0.843 -2.385", "H 0.719 3.372 -1.482", "H 0.152 1.992 -1.033", "H -4.757 1.613 -1.673", "H -3.350 1.015 -1.957"], "saddle 1": ["C -2.118 -0.809 -2.745", "Si -2.568 -1.657 -1.157", "C -3.010 -3.443 -1.422", "C -3.846 -0.764 -0.154", "N -0.996 -1.734 -0.166", "Si -0.414 -0.317 0.904", "O 1.148 -0.784 1.008", "O -1.421 -0.726 2.135", "O -0.786 0.867 -0.146", "O 2.407 -1.397 -1.422", "O 2.683 1.237 -1.414", "P 3.362 1.832 -0.102", "O 2.849 3.231 0.068", "O 4.946 1.863 -0.403", "O 3.215 0.859 1.041", "O 0.081 1.389 2.363", "O 0.211 3.313 0.446", "O 2.502 1.256 3.590", "H -2.979 -0.844 -3.433", "H -1.845 0.243 -2.584", "H -1.274 -1.321 -3.235", "H -3.930 -3.517 -2.024", "H -2.208 -3.976 -1.959", "H -3.187 -3.956 -0.463", "H -4.023 -1.267 0.809", "H -4.795 -0.764 -0.718", "H -3.563 0.281 0.040", "H -1.045 -2.565 0.438", "H 1.882 -0.111 1.107", "H -1.399 -0.120 2.891", "H -0.469 1.792 -0.010", "H 1.998 -1.419 -0.530", "H 3.223 -1.916 -1.343", "H 2.662 0.235 -1.466", "H -0.246 -1.961 -0.832", "H 5.202 2.515 -1.077", "H 0.924 1.325 2.882", "H 0.133 2.244 1.881", "H -0.181 4.186 0.297", "H 1.189 3.385 0.262", "H 2.913 1.202 2.691", "H 2.773 2.114 3.949"], "intermediate 1": ["C 3.386 0.981 2.647", "Si 2.004 -0.067 1.968", "C 2.643 -1.322 0.755", "C 0.981 -0.802 3.332", "N 0.973 1.116 1.003", "Si -0.889 0.794 0.639", "O -2.766 0.477 0.368", "O -1.242 1.385 2.141", "O -0.924 1.825 -0.671", "O 0.516 -0.947 -2.216", "O -3.342 -0.577 -1.843", "P -2.933 0.056 -3.169", "O -2.439 1.547 -2.864", "O -3.957 0.108 -4.249", "O -1.662 -0.721 -3.746", "O -2.373 -2.641 -0.422", "O -0.579 -0.787 0.311", "O 1.479 1.622 -1.935", "H 4.080 0.358 3.236", "H 3.961 1.456 1.835", "H 2.997 1.774 3.306", "H 3.417 -1.939 1.241", "H 1.846 -1.987 0.395", "H 3.103 -0.826 -0.115", "H 0.139 -1.393 2.943", "H 1.622 -1.469 3.933", "H 0.584 -0.021 4.000", "H 1.019 2.031 1.466", "H -3.354 1.240 0.500", "H -2.148 1.299 2.468", "H -0.063 1.958 -1.138", "H 0.236 -1.009 -1.272", "H -0.876 -0.815 -3.135", "H -3.033 0.061 -0.549", "H -1.908 1.651 -2.024", "H 1.462 1.271 0.109", "H -2.771 -2.036 -1.095", "H -1.897 -3.316 -0.929", "H -1.290 -1.460 0.135", "H 1.060 -1.730 -2.388", "H 1.662 2.144 -2.730", "H 1.272 0.710 -2.243"], "saddle 2": ["C 2.731 -1.649 0.012", "Si 2.316 -0.599 1.489", "C 1.478 -1.551 2.846", "C 3.820 0.294 2.131", "N 1.215 0.738 0.868", "Si -0.734 0.548 0.857", "O -2.540 0.324 0.893", "O -0.905 1.852 -0.188", "O -0.675 0.862 2.488", "O 0.052 -0.396 -2.524", "O -3.625 -0.215 -1.191", "P -3.454 0.685 -2.442", "O -2.850 2.064 -1.936", "O -4.696 0.923 -3.218", "O -2.375 0.017 -3.387", "O -2.470 -2.652 -0.648", "O -0.521 -0.937 0.159", "O 1.012 2.238 -2.130", "H 3.523 -2.368 0.280", "H 1.857 -2.213 -0.345", "H 3.106 -1.027 -0.818", "H 1.237 -0.906 3.704", "H 0.553 -2.035 2.499", "H 2.168 -2.338 3.195", "H 4.306 0.881 1.335", "H 3.553 0.980 2.952", "H 4.555 -0.430 2.519", "H 1.420 1.600 1.385", "H -3.044 1.037 1.315", "H -0.140 2.114 -0.747", "H -1.498 0.751 2.983", "H 0.477 0.487 -2.466", "H -1.444 -0.137 -3.009", "H -3.106 0.070 -0.167", "H -2.118 1.991 -1.247", "H 1.533 0.937 -0.088", "H -3.032 -1.917 -0.980", "H -3.010 -3.094 0.025", "H -1.281 -1.550 -0.002", "H -0.046 -0.683 -1.588", "H 0.700 2.863 -2.803", "H 1.954 2.440 -2.013"], "intermediate 2": ["C 3.363 1.112 2.590", "Si 1.961 0.050 1.969", "C 2.602 -1.328 0.896", "C 0.910 -0.545 3.382", "N 0.985 1.158 0.886", "Si -0.944 0.866 0.539", "O -2.677 0.579 0.287", "O -1.178 1.637 2.003", "O -0.842 1.798 -0.864", "O 0.493 -1.096 -2.114", "O -3.380 -0.625 -1.789", "P -2.882 -0.066 -3.171", "O -2.379 1.403 -2.905", "O -3.918 -0.105 -4.226", "O -1.648 -0.943 -3.615", "O -2.434 -2.704 -0.159", "O -0.586 -0.749 0.353", "O 1.585 1.446 -2.097", "H 4.022 0.526 3.252", "H 3.973 1.495 1.755", "H 2.985 1.974 3.164", "H 3.082 -0.925 -0.011", "H 3.361 -1.903 1.452", "H 1.802 -2.016 0.589", "H 1.528 -1.181 4.038", "H 0.534 0.297 3.983", "H 0.053 -1.139 3.035", "H 1.055 2.113 1.254", "H -3.245 1.359 0.372", "H -2.091 1.643 2.323", "H 0.041 1.878 -1.296", "H 0.203 -1.070 -1.166", "H -0.846 -0.996 -3.002", "H -3.103 -0.098 -0.920", "H -1.791 1.557 -2.086", "H 1.484 1.204 -0.011", "H -2.841 -2.231 -0.912", "H -1.957 -3.449 -0.556", "H -1.318 -1.405 0.254", "H 0.997 -1.916 -2.224", "H 1.716 1.882 -2.953", "H 1.326 0.518 -2.300"], "saddle 3": ["C 2.464 -2.175 0.354", "Si 2.358 -0.894 1.709", "C 1.589 -1.586 3.264", "C 4.069 -0.241 2.102", "N 1.329 0.422 1.115", "Si -1.318 0.146 1.150", "O -2.981 -0.092 1.144", "O -1.084 0.541 2.717", "O -1.174 1.352 0.041", "O -0.183 -0.954 -2.127", "O -4.079 -0.549 -1.196", "P -3.611 0.324 -2.422", "O -2.986 1.651 -1.821", "O -4.722 0.627 -3.347", "O -2.473 -0.456 -3.164", "O -1.005 2.986 -3.429", "O -0.826 -1.316 0.573", "O 0.727 1.651 -1.825", "H 3.169 -2.973 0.642", "H 1.487 -2.636 0.153", "H 2.831 -1.724 -0.583", "H 1.447 -0.793 4.019", "H 0.608 -2.042 3.061", "H 2.243 -2.355 3.706", "H 4.550 0.179 1.203", "H 4.023 0.555 2.866", "H 4.716 -1.045 2.491", "H 1.503 1.314 1.586", "H -3.675 -0.368 -0.289", "H -0.194 0.792 2.998", "H -0.346 1.501 -0.483", "H 0.279 -0.086 -2.085", "H -1.576 -0.643 -2.692", "H -3.531 0.495 1.685", "H -2.307 1.540 -1.079", "H 1.494 0.600 0.122", "H -1.802 2.608 -3.004", "H -1.030 2.656 -4.340", "H -1.469 -2.039 0.643", "H -0.324 -1.198 -1.186", "H 0.199 2.184 -2.475", "H 1.612 2.044 -1.798"], "the products' complex": ["C -1.513 -0.862 2.543", "Si -0.408 -1.969 1.549", "C 0.458 -3.263 2.557", "C -1.190 -2.629 0.005", "N 0.952 -0.864 0.950", "Si 2.193 -1.209 -2.543", "O 2.332 0.394 -2.267", "O 3.305 -1.652 -3.661", "O 0.685 -1.623 -2.972", "O 0.507 3.128 1.007", "O -1.259 0.112 -2.615", "P -1.082 1.201 -1.600", "O -1.216 2.593 -2.358", "O 0.228 1.183 -0.821", "O -2.299 1.119 -0.581", "O -2.136 2.703 1.532", "O 2.548 -2.097 -1.195", "O -0.517 4.729 -0.966", "H -2.344 -1.447 2.971", "H -0.962 -0.393 3.374", "H -1.940 -0.069 1.912", "H 1.186 -3.819 1.944", "H -0.276 -3.984 2.953", "H 0.989 -2.813 3.410", "H -1.580 -1.813 -0.623", "H -2.029 -3.292 0.269", "H -0.466 -3.209 -0.588", "H 1.629 -1.381 0.359", "H 1.598 0.796 -1.727", "H 3.304 -1.204 -4.520", "H -0.094 4.320 -0.174", "H 1.341 3.135 1.500", "H 0.545 2.366 0.372", "H 0.605 -0.076 0.350", "H 1.485 -0.442 1.719", "H -0.062 -0.968 -2.839", "H -2.240 1.720 0.227", "H -2.319 2.202 2.341", "H 3.472 -2.130 -0.903", "H -0.973 3.410 -1.821", "H -1.288 5.208 -0.625", "H -1.168 2.891 1.554"]}, "run_times": ["search by a learned potential (OrbMol-v2) plus a model of solvation (42 atoms): 1,111 s on 32 vCPUs (AMD EPYC).", "convergence of saddles, with the descents to their ends, by B3LYP-D4 in C-PCM water, in PySCF, 4 runs (42 atoms): 1,224 to 2,285 s each on 16 vCPUs (AMD EPYC).", "relaxation of the lowest candidates by B3LYP-D4 in C-PCM water, in PySCF, 4 runs (42 atoms): 1,139 to 1,384 s each on 16 vCPUs (AMD EPYC).", "vibrations by B3LYP-D4 in C-PCM water, in PySCF, 14 runs (42 atoms): 1,000 to 1,739 s each on 32 vCPUs (AMD EPYC, Intel Xeon).", "def2-TZVPD single points in PySCF, in four functionals in SMD water, and in ωB97M-V also in C-PCM and a vacuum, 8 runs (42 atoms): 878 to 1,315 s each on 16 vCPUs (AMD EPYC).", "search by a learned potential (OrbMol-v2) plus a model of solvation, 3 runs (16 to 22 atoms): 29 to 636 s each on 16 vCPUs (AMD EPYC, Intel Xeon).", "relaxation of the lowest candidates by B3LYP-D4 in C-PCM water, in PySCF, 2 runs (20 to 22 atoms): 182 to 282 s each on 8 vCPUs (AMD EPYC).", "vibrations by B3LYP-D4 in C-PCM water, in PySCF, 2 runs (20 to 22 atoms): 285 to 343 s each on 16 vCPUs (AMD EPYC).", "search by a learned potential (OrbMol-v2) plus a model of solvation, 2 runs (3 to 9 atoms): 10 to 208 s each on 4 vCPUs (AMD EPYC).", "relaxation of the lowest candidates by B3LYP-D4 in C-PCM water, in PySCF, 3 runs (3 to 16 atoms): 17 to 57 s each on 4 vCPUs (AMD EPYC).", "vibrations by B3LYP-D4 in C-PCM water, in PySCF, 3 runs (3 to 16 atoms): 7 to 258 s each on 4 vCPUs (AMD EPYC).", "def2-TZVPD single points in PySCF, in four functionals in SMD water, and in ωB97M-V also in C-PCM and a vacuum, 5 runs (3 to 22 atoms): 18 to 578 s each on 4 vCPUs (AMD EPYC, Intel Xeon)."]}